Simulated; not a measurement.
{"step": "Al(CH3)3Br* → Al(CH3)3* + Br*", "face": "Al₃Sc(111)", "about": "Part of a network of reactions for the thermal atomic layer deposition of Al3Sc on itself. The slab was cut from the crystal at rev-vdW-DF2's lattice (a = 4.094 Å), and is 7.3 Å thick, with its lowest 50% of atoms held and Al and Sc outermost. In rev-vdW-DF2 it had the lowest surface energy of 9 endings of 5 low-index faces that aren't polar, each in its smallest cell, at chemical potentials midway between those of the film's equilibria with its two neighbouring solids. In rev-vdW-DF2's tests of this slab with Cl, CO and an adatom, a finer k-mesh than the energies' moved an energy of adsorption by up to 0.03 eV (2.3%), a wider cell (where the site was the same) by 0.04 eV (2.8%), and more held layers by 0.11 eV (7.6%), where the percentages are of those energies' mean size.", "method": "Plane-wave PAW DFT in our DFT code. rev-vdW-DF2 made the structures and vibrations, from starts that learned potentials proposed, and r²SCAN+rVV10, optB88-vdW and RPBE are single points on those structures. optB88-vdW is close kin to rev-vdW-DF2, so their agreement shows little, and RPBE has no dispersion, so it binds large fragments too weakly. A star marks what is adsorbed. Each fragment is alone in its cell on a clean face, where a film that grows is crowded and rough. Energies are electronic, with no zero-point energy unless they say so. The slab is Al48Sc16, with its lowest 32 atoms held, in a cell of 1.16 nm² by 27.5 Å, with a dipole correction. Its k-mesh is 2×2 shifted for structures and 3×3 shifted for energies, which are extrapolated from a Gaussian smearing of 0.2 eV. Each energy had a search for lower electronic states. rev-vdW-DF2's also tested for a magnet, and the other methods have spin only where it found one. Wavenumbers are with the slab held still, so by the reduced mass the stretch of a bond to one of its atoms is too low, by up to about half where that atom is much the lighter. Reactants and products are each at their lowest found, and apart, from runs that aren't among those timed here. For a metal complex that any cycle doses, a whole silane, H2, O2, O3 and N2O, that is only among the forms in which it lands from the gas. Atoms count as bonded within 1.22 times the sum of their covalent radii plus 0.1 Å, and hollows of different stacking aren't told apart.", "search": "The learned potential PET-MAD began 18 scans and 40 guesses with the bonds half made, and refined the lowest, which it also tried at 24 other places. Another learned potential climbed from 32 copies of the lowest tops. DFT tried 4 of the lowest paths, and a lower one may exist. Moves between sites and conformers are taken to be faster than the step. One calculator jumped between all these structures, which is the likely cause of any warning on its trajectory's energy.", "known_errors": ["Against 15 barriers of small molecules on Ru, Rh, Ir and NiAl, derived from measurements (three are those of functionals that match molecular beams, one of them RPBE), the mean absolute error was 0.41 eV (46% of the mean size) in rev-vdW-DF2, 0.50 (55%) in r²SCAN+rVV10, 0.35 (39%) in optB88-vdW and 0.16 (18%) in RPBE. On average rev-vdW-DF2 put the 7 from the gas 0.56 eV (77%) too low, the 5 splittings on the surface 0.29 eV (31%) too low and the 3 recombinations 0.28 eV (22%) too high. In rev-vdW-DF2, 29 differences between them of over 0.2 eV (0.87 on average) were 58% off, and 86% had the right sign. So rev-vdW-DF2 missed our pass mark (0.2 eV and 25%, with differences under 50% off and 85% right in sign). RPBE met it. Trends between faces are barely tested. No measured case had a halogen, a precursor or a large ligand, or was on Mo or a silicide.", "In all 26 whole reactions that were checked against tabulated enthalpies (of metal halides, carbonyls and RuO₄), all four methods put the way from the gaseous precursor to the film too far uphill, by a mean 1.6 to 1.9 eV a molecule (47% to 57% of the mean size). Their spread doesn't show this error, and how it's shared among the steps is unknown.", "A random 162 steps were searched again on PET-MAD alone, about three times as hard and from another seed. In rev-vdW-DF2 its top was over 0.1 eV lower (about 14% of a typical barrier) in 24, and that much higher in 11. Only 10 of the lower ones were converged saddles that lead to the products, and those were at most 0.5 eV lower.", "As a test of the program alone, VASP made r²SCAN+rVV10 single points on the same structures for 1099 steps of smaller fragments without spin. Its barriers differed from our DFT code's by a mean 0.004 eV (0.6% of their mean size), and by at most 0.03."], "outcome": "The top is a saddle that was converged on DFT's forces, with a negative curvature along its mode. DFT relaxations from its two sides gave the structures before and after it. Those could stop at 0.05 eV/Å, so either may be a shelf and no true minimum.", "top_above_the_reactants_eV": {"rev-vdW-DF2": 0.06, "r²SCAN+rVV10": 0.06, "optB88-vdW": 0.06, "RPBE": 0.11, "range": "0.05 eV, of values near zero (0.00 eV without RPBE)"}, "reaction_energy_eV": {"rev-vdW-DF2": -0.41, "r²SCAN+rVV10": -0.45, "optB88-vdW": -0.35, "RPBE": -0.25, "range": "0.20 eV, 55% of their mean size (0.10 eV without RPBE)", "signs": "agree"}, "rates": {"about": "By transition-state theory, at kT/h over the highest in free energy of the top and the two sides, with no tunnelling, diffusion or count of equivalent paths. Where two fragments meet, a constant is per site, and is to be multiplied by both coverages. The adsorbate's atoms vibrate harmonically on a rigid slab, with imaginary modes and those under 50 cm⁻¹ raised to that, which understates the entropy of what is loosely bound.", "°C": [200, 300, 400], "forward": {"rev-vdW-DF2_zero_point_change_to_the_top_eV": -0.01, "rev-vdW-DF2_prefactor_over_the_top_at_300_°C_per_s": "2.6e+12", "log10_rate_constant_per_s": {"rev-vdW-DF2": [11.8, 12.0, 12.0], "r²SCAN+rVV10": [11.8, 11.9, 12.0], "optB88-vdW": [11.8, 11.9, 12.0], "RPBE": [11.3, 11.5, 11.6], "range": [0.5, 0.5, 0.4], "range_without_RPBE": [0.0, 0.1, 0.0]}}, "backward": {"rev-vdW-DF2_zero_point_change_to_the_top_eV": 0.0, "rev-vdW-DF2_prefactor_over_the_top_at_300_°C_per_s": "1.3e+13", "log10_rate_constant_per_s": {"rev-vdW-DF2": [8.2, 9.0, 9.6], "r²SCAN+rVV10": [7.7, 8.6, 9.3], "optB88-vdW": [8.7, 9.5, 10.0], "RPBE": [9.3, 9.9, 10.4], "range": [1.6, 1.3, 1.1], "range_without_RPBE": [1.0, 0.9, 0.7]}}}, "in_rev-vdW-DF2": {"apart": {"Al(CH3)3Br*": "Br to 1 Al and 1 Sc; C to 1 Sc", "Al(CH3)3*": "Al to 2 Al and 1 Sc; C to 1 Sc; H to 1 Sc", "Br*": "Br to 2 Al and 1 Sc"}, "along_the_path": {"before": {"eV_against_the_top_on_the_structures_mesh": -0.06, "parting_Al1–Br2_Å": 2.88, "bonded": "Br to 1 Al and 1 Sc; C to 1 Sc"}, "top": {"eV_against_the_top_on_the_structures_mesh": 0.0, "parting_Al1–Br2_Å": 3.43, "bonded": "Br to 1 Al and 1 Sc; C to 1 Sc"}, "after": {"eV_against_the_top_on_the_structures_mesh": -0.32, "parting_Al1–Br2_Å": 3.77, "bonded": "Al to 1 Al and 1 Sc; Br to 1 Al and 1 Sc; C to 1 Sc"}}, "at_the_top": {"bonds_to_the_slab_Å": {"Br2–Sc(s)": [2.68], "Br2–Al(s)": [2.69], "C7–Sc(s)": [2.77]}, "own_bonds_Å": {"Al1–C3": 1.97, "Al1–C7": 1.99, "Al1–C11": 1.96}, "bader_charge_e": -0.84, "bader_charges_e": {"Al1": 2.24, "Br2": -0.74, "C3": -0.74, "C7": -0.75, "C11": -0.73}, "work_function_eV": {"clean": 4.43, "with_it": 4.34}, "d_band_centre_of_the_bonded_atoms_when_clean_eV": 1.95, "largest_move_of_a_slab_atom_Å": 0.18, "wavenumbers_cm-1": "37i 18i 38 42 55 63 70 92 118 128 146 153 164 196 313 497 505 565 587 607 648 674 718 746 1100 1180 1183 1386 1393 1397 1399 1403 1439 2787 2864 2919 2923 2956 2984 2988 2995 3014", "structure_Å": "Al1 0.00 0.00 3.63; Br2 2.87 1.10 2.11; C3 0.91 -1.73 3.83; H4 0.33 -2.56 3.40; H5 1.09 -1.95 4.89; H6 1.90 -1.74 3.33; C7 -1.77 0.02 2.71; H8 -1.92 -0.90 2.10; H9 -2.61 0.02 3.43; H10 -1.91 0.95 2.13; C11 0.43 1.62 4.64; H12 1.45 1.61 5.07; H13 0.34 2.53 4.02; H14 -0.27 1.74 5.48; Sc(s) 3.98 0.04 -0.08; Al(s) 2.56 2.65 -0.06; Sc(s) -1.80 0.02 -0.06"}}, "run_times": ["a search for a fragment's poses with the learned potential PET-MAD (78 atoms): 705 s on 16 vCPUs (Intel Xeon).", "a search for a step's saddles with the learned potential PET-MAD (78 atoms): 933 s on 16 vCPUs (AMD EPYC).", "rev-vdW-DF2 search for a saddle and its ends in our DFT code, with the learned potential PET-MAD choosing the steps, 2 runs (78 atoms): 380 to 1,636 s each on 16 vCPUs (AMD EPYC).", "rev-vdW-DF2 relaxation of a slab in our DFT code (64 atoms): 17 s on 16 vCPUs (AMD EPYC).", "rev-vdW-DF2 single point on a slab in our DFT code, with a search for lower electronic states, 3 runs (64 to 78 atoms): 16 to 152 s each on 16 vCPUs (AMD EPYC).", "r²SCAN+rVV10 single point on a slab in our DFT code, with a search for lower electronic states, 2 runs (64 to 78 atoms): 78 to 87 s each on 16 vCPUs (AMD EPYC).", "optB88-vdW single point on a slab in our DFT code, with a search for lower electronic states, 2 runs (64 to 78 atoms): 23 to 44 s each on 16 vCPUs (AMD EPYC).", "RPBE single point on a slab in our DFT code, with a search for lower electronic states, 2 runs (64 to 78 atoms): 19 s each on 16 vCPUs (AMD EPYC).", "searches for saddles and their ends with a learned potential, and not DFT (78 atoms): 16 s on one shared H100.", "rev-vdW-DF2 force constants of an adsorbate by finite differences in our DFT code, 3 runs (78 atoms): 226 to 358 s each on 16 vCPUs (AMD EPYC)."]}